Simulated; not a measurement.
{"formula": "HfTi4Bi4", "space_group": "I4/m", "property": "surface energy and work function", "of": {"face": "(1 1 0)", "termination": "Bi, with Ti at 0.28 Å beneath it as cut"}, "method": {"name": "r²SCAN on a slab", "program": "dft", "known_error": "In our r²SCAN tests on four faces of Fe and Ni, work functions were 0.25 to 1.0 eV too low, and Fe's mean surface energy matched measurement; other magnets' are untested."}, "notes": ["The slab was started in the crystal's magnetic order, and no other was tried at the face.", "The surface stress is rough: in our test on one face of a metal, it went from 0.8 to 1.9 N/m with the mesh and the thickness.", "The moments are sizes, for each element's outermost atoms, however deep those lie. Each is within a sphere whose radius is about 0.4 of its atom's shortest bond, so a change in that bond at the face changes the value by that alone.", "The cut breaks 6.9 Ti–Bi (2.88 Å) bonds per nm², for the two new faces together.", "The slab is bare and stoichiometric. A learned potential (PET-OMat) chose its cut and starting positions, from which r²SCAN relaxed it. A reconstruction may have been missed, and no other thickness was tried.", "The values leave out spin–orbit coupling.", "The remaining notes are on the crystal's structure and ground state.", "r²SCAN can give a metal moments that are too large, or that the real one lacks, and can choose the wrong order."], "structure": {"cell": {"a": 10.719, "c": 3.816}, "sites": [["Hf", "2a", 0, 0, 0], ["Ti", "8h", 0.3118, 0.381, 0], ["Bi", "8h", 0.0614, 0.283, 0]], "relaxed_in": "r²SCAN", "starting_structure": "a calculated one, made by putting other elements into a structure from the Materials Project or the Crystallography Open Database and relaxing it with the learned potential PET-OMat", "slab": {"atoms": 18, "thickness_A": 15.2, "surface_cell": {"a": 3.82, "b": 7.82, "gamma": 75.9}}}, "values": {"surface_energy_J_per_m2": 0.45, "work_function_eV": 4.02, "tensile_surface_stress_averaged_over_directions_N_per_m": 0.0, "outer_atoms_move_out_from_slab_middle_A": {"Bi": 0.01}, "moment_within_spheres_of_topmost_atoms_μB": {"Ti": 0.91, "Hf": 0.31}, "their_moment_within_spheres_in_the_crystal_μB": {"Ti": 0.88, "Hf": 0.34}}, "ground_state": {"method": "r²SCAN", "program": "dft", "energy_above_hull_meV_per_atom": 4, "magnetic_order": "ferromagnetic"}, "run_times": {"this_property": ["The learned potential PET-OMat, first guess at the structure, which DFT may not use (9 atoms): 8 s on 4 vCPUs (Intel Xeon).", "The learned potential PET-OMat, screening and relaxations of candidate slabs, 3 runs (at most 96 atoms): from 19 s (1 face) to 3.6 min (14 faces) on 16 vCPUs, summing to 4.8 min.", "r²SCAN relaxation in a fixed cell, 3 runs (spin-polarised, cell with vacuum): from 66 s (18 atoms, 40 k-points, 5 steps) to 3.4 min (36 atoms, 30 k-points, 4 steps) on 16 vCPUs, summing to 5.8 min.", "r²SCAN single point, 2 runs (spin-polarised): 3.0 min (9 atoms, 945 k-points) and 4.9 min (18 atoms, 105 k-points, cell with vacuum) on 4 vCPUs.", "r²SCAN single point, 3 runs (spin-polarised): from 51 s (18 atoms, 90 k-points, cell with vacuum) to 4.4 min (36 atoms, 60 k-points, cell with vacuum) on 16 vCPUs, summing to 8.0 min.", "r²SCAN single point (9 atoms, 1,200 k-points, spin-polarised): 6 s on one H100 GPU.", "Together these used 5.5 vCPU-hours and 6 s of an H100.", "These runs were for 3 cuts of its faces together."]}}